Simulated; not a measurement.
{"formula": "CsNa2Sb", "space_group": "Pmmn", "property": "electric field gradients and quadrupole couplings", "method": {"name": "r²SCAN+rVV10", "program": "our DFT code", "known_error": "In our tests on 74 crystals, 83 quadrupole couplings of various elements lay typically 10% from the measured ones, and within 25% four times in five, though small ones can be far off."}, "notes": ["The gradients are for atoms at rest. Vzz is the tensor's principal value of largest size. A coupling is the size of eQVzz/h, for the isotope's tabulated quadrupole moment Q (Stone, IAEA, INDC(NDS)-0833, 2021).", "Spin–orbit coupling is left out, which can move the gradients at and beside Sb. In our tests it moved some heavy elements' by next to nothing, and Bi's in Bi₂Se₃ by over half.", "The remaining notes are on the crystal's structure and ground state.", "Without spin–orbit coupling, a narrow gap in r²SCAN+rVV10 of a compound of Sb, Te, Hg or Tl can be too wide as well as too narrow."], "values": {"sites": {"Cs": {"Vzz_1e21_V_per_m2": 3.64, "asymmetry": 0.6, "isotope": "133Cs", "quadrupole_coupling_size_MHz": 0.302, "highest_NQR_line_MHz": 0.062}, "Na": {"Vzz_1e21_V_per_m2": 1.87, "asymmetry": 0.13, "isotope": "23Na", "quadrupole_coupling_size_MHz": 4.71, "highest_NQR_line_MHz": 2.36}, "Sb": {"Vzz_1e21_V_per_m2": 5.65, "asymmetry": 0.08, "Vzz_axis": "along c", "isotope": "121Sb", "quadrupole_coupling_size_MHz": 74.2, "highest_NQR_line_MHz": 22.2}}}, "structure": {"origin_choice": 2, "cell": {"a": 5.37, "b": 7.629, "c": 7.425}, "sites": [["Cs", "2a", 0.25, 0.25, 0.0953], ["Na", "4e", 0.25, 0.0395, 0.6104], ["Sb", "2b", 0.25, 0.75, 0.3079]], "relaxed_in": "r²SCAN+rVV10", "starting_structure": "a calculated one, made by putting other elements into a structure from the Materials Project or the Crystallography Open Database and relaxing it with the learned potential PET-OMat"}, "ground_state": {"method": "r²SCAN+rVV10", "program": "our DFT code", "energy_above_hull_meV_per_atom": 5, "magnetic_order": "none"}, "notes_on_the_results": {"notes": ["By Löwdin's projections, Sb's p orbital along the axis of Vzz holds 1.47 electrons, and the two across it 1.51 each on average. These counts move charge from anions to cations, so they compare only between sites with like neighbours, and to about 0.03 electron. In our tests an imbalance of under 0.2 electron followed the gradient poorly.", "The remaining notes are on the crystal's structure and ground state.", "An estimate puts this formula's other structure higher. It rests on a stored DFT result in VASP's r²SCAN+rVV10, shifted by a fit to the scale of our DFT code's r²SCAN+rVV10. Only the shift depends on a structure that a learned potential relaxed."]}, "run_times": {"this_property": ["Our DFT code, r²SCAN+rVV10 single point with electric field gradients (8 atoms, 128 k-points): 27 s on 4 vCPUs (Intel Xeon).", "Our DFT code, r²SCAN+rVV10 single point (8 atoms, 128 k-points): 33 s on 4 vCPUs (Intel Xeon).", "Together these used 4.0 vCPU-minutes."]}}